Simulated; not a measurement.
{"formula": "Nb3CrFe8", "space_group": "R3m", "property": "Bader charges", "method": {"name": "r²SCAN, with Bader's analysis of the density", "program": "our DFT code", "known_error": "In our tests on over 100 crystals, our DFT code's and VASP's mean charges of an element differed by 0.01 e in the median, and by about 0.3 e at most, in perchlorates, where our DFT code's match a calculation with all the electrons."}, "notes": ["Sites are numbered by element in the order of the structure's list, and are given only where an element's atoms differ by 0.05 e or more.", "A Bader charge is not an oxidation state: in a salt it's usually smaller, and in an alloy it also counts how the atoms share the space.", "Our own script averages the atoms' charges, and gives any maximum of the density on a bond between two like atoms of a non-metal or metalloid to those atoms.", "Electrons between the atoms, as in an electride, count as an atom's unless the density has a maximum there.", "The remaining notes are on the crystal's structure and ground state.", "r²SCAN puts the magnetic metals Cr, Fe and Co too low in energy beside many of their compounds, so one that has been made can seem unstable, most of all where that element is among its competing phases.", "r²SCAN can give a metal moments that are too large, or that the real one lacks, and can choose the wrong order."], "values": {"mean_charges_e": {"Nb": 0.9, "Cr": 0.48, "Fe": -0.4}, "charges_of_unlike_sites_e": {"Fe1": -0.34, "Fe2": -0.42, "Fe3": -0.41, "Fe4": -0.41}, "mean_basin_volumes_Å3": {"Nb": 14.9, "Cr": 12.6, "Fe": 12.9}}, "structure": {"cell": {"a": 4.841, "c": 23.768}, "sites": [["Nb", "3a", 0, 0, 0], ["Nb", "3a", 0, 0, 0.1283], ["Nb", "3a", 0, 0, 0.509], ["Cr", "3a", 0, 0, 0.6294], ["Fe", "3a", 0, 0, 0.3162], ["Fe", "3a", 0, 0, 0.8159], ["Fe", "9b", 0.1668, 0.8332, 0.3994], ["Fe", "9b", 0.1671, 0.8329, 0.8996]], "relaxed_in": "r²SCAN", "starting_structure": "a calculated one from the Alexandria database"}, "ground_state": {"method": "r²SCAN", "program": "our DFT code", "energy_above_hull_meV_per_atom": 41, "magnetic_order": "ferrimagnetic"}, "run_times": {"this_property": ["Our DFT code, r²SCAN single point with Bader charges (12 atoms, 784 k-points, spin-polarised): 50 s on 16 vCPUs (AMD EPYC)."]}}